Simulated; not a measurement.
{"layers_of": "C6H6", "formula": "C6H6", "series": "Only the coverage changes.", "abbreviations": {"C6H6": "benzene, C6H6"}, "face": "CsCl-type RuSi(110)", "about": "Part of a network of reactions for the thermal atomic layer deposition of RuSi on itself. The slab was cut from the crystal at rev-vdW-DF2's lattice (a = 2.931 Å), and is 6.3 Å thick, with its lowest 50% of atoms held and Ru and Si outermost. In rev-vdW-DF2 it had the lowest surface energy of 8 endings of 5 low-index faces that aren't polar, each in its smallest cell, at chemical potentials midway between those of the film's equilibria with its two neighbouring solids. In rev-vdW-DF2's tests of this slab with Cl, CO and an adatom, a finer k-mesh than the energies' moved an energy of adsorption by up to 0.03 eV (1.5%), a wider cell (where the site was the same) by 0.02 eV (1.1%), and more held layers by 0.04 eV (2.2%), where the percentages are of those energies' mean size. The film is taken to be this form of the crystal, though it may grow in another, or be amorphous.", "method": "Plane-wave PAW DFT in our DFT code. rev-vdW-DF2 made the structures and vibrations, from starts that learned potentials proposed, and r²SCAN+rVV10, optB88-vdW and RPBE are single points on those structures. optB88-vdW is close kin to rev-vdW-DF2, so their agreement shows little. RPBE has no dispersion, so it binds large fragments too weakly, to the slab and to each other. A star marks what is adsorbed. Energies are electronic, with no zero-point energy unless they say so. PET-MAD ran with D3 dispersion. The slab is Ru32Si32, with its lowest 32 atoms held, in a cell of 0.97 nm² by 25 Å, with a dipole correction. Its k-mesh is 2×2 shifted for structures and 3×3 for energies, which are extrapolated from a Gaussian smearing of 0.2 eV. Each energy had a search for lower electronic states. rev-vdW-DF2's also tested for a magnet, and the other methods have spin only where it found one. Each layer is the lowest that was found with every copy whole and touching the slab, and with no atom of the slab over about 1.8 Å from its site. It has to repeat with the cell, so an order that doesn't fit is missed. Copies may not come within bonding distance, of about 1.25 single bonds, except by metal, Si or B atoms, or as bare P. Nothing here tests a layer against breaking up, or against a compound of the film. The cell holds only a few copies, and some counts can't pack evenly in it. So where the binding jumps, and by how much, depends on the cell as well as on the ligand. ", "known_errors": ["Against 9 binding energies of H, O and small molecules on Ru, Rh and Ir, derived from measurements, the mean absolute error was 0.33 eV (29% of the mean size) in rev-vdW-DF2, 0.49 (43%) in r²SCAN+rVV10, 0.33 (29%) in optB88-vdW and 0.29 (25%) in RPBE. In rev-vdW-DF2, all of them were too strong. RPBE's error is mostly that of NH₃ and two alkanes, which it binds too weakly or not at all. In rev-vdW-DF2, 7 differences between them of over 0.2 eV (0.61 on average) were 25% off, and 100% had the right sign. So rev-vdW-DF2 missed our pass mark (0.2 eV and 25%, with differences under 50% off and 85% right in sign). Trends between faces are barely tested. No measured case had a halogen, a precursor or a large ligand, or was on Mo or a compound.", "Against the 7 densest layers seen in vacuum on Ru and Rh, the mean absolute error was 0.10 of a layer (17% of the mean size) in rev-vdW-DF2, 0.14 (23%) in r²SCAN+rVV10, 0.10 (17%) in optB88-vdW and 0.08 (14%) in RPBE. Ours end where one more molecule binds by under 30 kT, partly at assumed temperatures, and Cl's and Br's were 56% and 31% too dense in rev-vdW-DF2, though slow sticking may limit the measured ones. Against 2 measured falls of binding with coverage on Ru, the mean absolute error was 0.18 eV (41% of the mean size) in rev-vdW-DF2, 0.15 (34%) in r²SCAN+rVV10, 0.18 (40%) in optB88-vdW and 0.07 (16%) in RPBE. So rev-vdW-DF2 met our pass mark (20% in the layers, and 0.2 eV and 50% in the falls). No measured case was of a large ligand, or on Mo or a compound.", "For 42 random fragments and faces, a search twice as long from another seed differed by 0.010 eV a copy on average over 216 counts (4% of their mean change with coverage), and 0.24 at worst, where no atom of the slab had moved by over 0.8 Å. Where one had, it was 0.037 eV a copy on average over 69 counts (11% of their mean change with coverage), and 0.23 at worst.", "In 54 random cases with no spin in the narrower cells, VASP's r²SCAN+rVV10 gave the changes in a copy's mean energy with coverage within 0.011 eV of this program's on average (2.4% of their mean size), and 0.05 eV at worst."], "search": "At each count the learned potential PET-MAD began 64 to 96 relaxations, of ordered and random arrangements and of changes to the lowest. Another learned potential also ranked the lowest, with short anneals. DFT relaxed up to 5 of each count, and a lower one may exist.", "reaction": "C6H6(g) → C6H6*", "how_to_read": "A further copy's energy is the mean for those added since the row before. Structures have z from the clean slab's highest atom, and leave out H. Distances between copies leave out H.", "clean_face_in_rev-vdW-DF2": {"sides_Å": [[10.15, 0.0], [-3.38, 9.57]], "repeats_of_its_smallest_cell": 8, "work_function_eV": 5.14, "highest_atoms_Å": "Si 6.77 5.98 -2.09; Si 1.69 5.98 -2.09; Si 5.08 3.59 -2.09; Si 8.46 1.20 -2.09; Si 0.00 3.59 -2.09; Si 3.38 1.20 -2.09; Si 3.38 8.38 -2.09; Si -1.69 8.37 -2.09; Ru 4.23 5.98 -2.18; Ru -0.85 5.98 -2.18; Ru 2.54 3.59 -2.18; Ru 5.92 1.20 -2.18; Ru 7.61 3.59 -2.18; Ru 0.85 1.20 -2.18; Ru 0.85 8.37 -2.18; Ru 5.92 8.37 -2.18; Si 5.08 7.18 0.00; Si 0.00 7.18 0.00; Si 3.39 4.79 0.00; Si 6.77 2.39 0.00; Si -1.69 4.79 0.00; Si 1.69 2.39 0.00; Si 5.08 0.00 0.00; Si 0.00 0.00 0.00; Ru 5.92 4.79 -0.15; Ru 0.85 4.79 -0.15; Ru 4.23 2.39 -0.15; Ru 7.62 0.00 -0.15; Ru -0.85 2.39 -0.15; Ru 2.54 0.00 -0.15; Ru 2.54 7.18 -0.15; Ru -2.54 7.18 -0.15"}, "layers": [{"copies": 1, "per_nm²": 1.0, "each_further_copy_eV": {"rev-vdW-DF2": -0.74, "r²SCAN+rVV10": -0.82, "optB88-vdW": -0.64, "RPBE": 0.68, "range": "1.50 eV, 208% of their mean size (0.18 eV without RPBE)", "signs": "differ, but only by RPBE's"}, "in_rev-vdW-DF2": {"copies_by_their_bonds": {"C to 1 Ru (×4)": 1}, "bonds_to_the_slab_Å": {"C–Ru": "2.35 to 2.46"}, "mean_bader_charge_e": -0.16, "work_function_eV": 4.31, "largest_move_of_a_slab_atom_Å": 0.17, "structure_Å": "C 3.54 5.54 2.75; C 2.76 4.41 2.75; C 1.37 4.48 2.41; C 0.76 5.74 2.18; C 1.60 6.94 2.18; C 2.99 6.82 2.41"}}, {"copies": 2, "per_nm²": 2.1, "each_further_copy_eV": {"rev-vdW-DF2": -0.45, "r²SCAN+rVV10": -0.55, "optB88-vdW": -0.38, "RPBE": 1.26, "range": "1.81 eV, 274% of their mean size (0.17 eV without RPBE)", "signs": "differ, but only by RPBE's"}, "mean_of_all_copies_eV": {"rev-vdW-DF2": -0.6, "r²SCAN+rVV10": -0.69, "optB88-vdW": -0.51, "RPBE": 0.97}, "in_rev-vdW-DF2": {"copies_by_their_bonds": {"C to 1 Ru (×4)": 2}, "bonds_to_the_slab_Å": {"C–Ru": "2.35 to 2.54"}, "to_the_nearest_other_copy_Å": "3.43", "mean_bader_charge_e": -0.21, "work_function_eV": 3.91, "largest_move_of_a_slab_atom_Å": 0.16, "structure_Å": "C 3.69 5.37 2.74; C 2.89 4.26 2.73; C 1.50 4.37 2.41; C 0.91 5.64 2.21; C 1.76 6.82 2.21; C 3.15 6.65 2.42; C 7.01 0.48 2.41; C 6.44 1.75 2.73; C 7.22 2.88 2.74; C 8.61 2.80 2.42; C 9.23 1.54 2.21; C 8.40 0.34 2.21"}}, {"copies": 3, "per_nm²": 3.1, "each_further_copy_eV": {"rev-vdW-DF2": 1.67, "r²SCAN+rVV10": 1.8, "optB88-vdW": 1.57, "RPBE": 2.96, "range": "1.39 eV, 70% of their mean size (0.23 eV without RPBE)", "signs": "agree"}, "mean_of_all_copies_eV": {"rev-vdW-DF2": 0.16, "r²SCAN+rVV10": 0.14, "optB88-vdW": 0.18, "RPBE": 1.64}, "in_rev-vdW-DF2": {"copies_by_their_bonds": {"C to 1 Ru (×2)": 2, "C to 1 Ru (×3)": 1}, "bonds_to_the_slab_Å": {"C–Ru": "2.18 to 2.53"}, "to_the_nearest_other_copy_Å": "3.53 to 3.59", "mean_bader_charge_e": -0.26, "work_function_eV": 3.9, "largest_move_of_a_slab_atom_Å": 0.17, "structure_Å": "C 3.71 5.38 2.76; C 2.90 4.27 2.75; C 1.51 4.39 2.43; C 0.93 5.66 2.20; C 1.80 6.83 2.20; C 3.19 6.67 2.44; C 6.81 0.60 2.69; C 6.27 1.86 3.01; C 7.09 2.98 3.01; C 8.45 2.88 2.70; C 9.02 1.64 2.36; C 8.17 0.47 2.35; C -1.92 7.73 4.44; C -1.68 9.16 4.43; C -1.34 9.80 3.27; C -1.19 8.93 2.05; C -2.30 7.89 2.04; C -2.20 7.06 3.29"}}, {"copies": 4, "per_nm²": 4.1, "each_further_copy_eV": {"rev-vdW-DF2": 3.8, "r²SCAN+rVV10": 3.92, "optB88-vdW": 3.61, "RPBE": 5.69, "range": "2.08 eV, 49% of their mean size (0.31 eV without RPBE)", "signs": "agree"}, "mean_of_all_copies_eV": {"rev-vdW-DF2": 1.07, "r²SCAN+rVV10": 1.09, "optB88-vdW": 1.04, "RPBE": 2.65}, "in_rev-vdW-DF2": {"copies_by_their_bonds": {"C to 1 Ru; C to 1 Si": 2, "C to 1 Ru (×4)": 1, "C to 1 Ru; C to 1 Si; H to 1 Ru": 1}, "bonds_to_the_slab_Å": {"C–Ru": "2.16 to 2.53", "C–Si": "1.92 to 1.95", "H–Ru": "1.94"}, "to_the_nearest_other_copy_Å": "2.90 to 3.20", "mean_bader_charge_e": -0.69, "work_function_eV": 4.0, "largest_move_of_a_slab_atom_Å": 0.65, "structure_Å": "C 2.26 5.31 4.22; C 1.16 6.13 4.69; C 0.42 6.83 3.80; C 0.74 6.67 2.34; C 1.09 5.19 2.07; C 2.28 4.90 2.93; C 6.93 0.33 2.32; C 8.33 0.24 2.14; C 9.14 1.45 2.18; C 8.50 2.69 2.41; C 7.10 2.74 2.69; C 6.34 1.60 2.65; C 6.96 5.87 4.16; C 5.59 6.33 4.26; C 4.90 6.65 3.14; C 5.62 6.55 1.83; C 7.07 6.96 1.96; C 7.68 6.14 3.04; C 3.36 0.58 4.41; C 2.27 1.47 4.74; C 1.68 2.18 3.74; C 2.19 1.95 2.35; C 2.46 0.45 2.13; C 3.50 0.09 3.15"}}], "denser_layers": "The search stopped once further copies bound over 3.5 eV more weakly than a lone one on PET-MAD. Beyond 2 in the cell further copies are unbound against C6H6(g) in every method, so those rows are forced packings. A real layer may saturate well before that.", "lower_structures": ["In rev-vdW-DF2, with 3 in the cell, a start in which a copy rose out of contact with the slab ended 0.31 eV a cell lower, so that layer is at best metastable.", "In rev-vdW-DF2, with 4 in the cell, a start in which a copy broke up ended 4.67 eV a cell lower, so that layer is at best metastable."], "whether_the_methods_agree_on_further_copies": {"margin_eV": 0.05, "on_each_member's_sign": {"agree": 2, "disagree": 2}, "on_each_pair's_order": {"agree": 6, "disagree": 0}}, "run_times": ["a search for a fragment's layers with the learned potential PET-MAD (124 atoms): 2,220 s on 16 vCPUs (AMD EPYC).", "anneals by molecular dynamics, and relaxations with a learned potential, and not DFT, 4 runs (76 to 112 atoms): 100 to 113 s each on one shared H100.", "relaxations with a learned potential, and not DFT, 4 runs (76 to 112 atoms): 2 to 3 s each on one shared H100.", "rev-vdW-DF2 relaxation of a slab in our DFT code, 17 runs (64 to 112 atoms): 22 to 545 s each on 16 vCPUs (AMD EPYC, Intel Xeon).", "rev-vdW-DF2 single point on a slab in our DFT code, with a search for lower electronic states, 6 runs (64 to 112 atoms): 13 to 288 s each on 16 vCPUs (AMD EPYC, Intel Xeon).", "r²SCAN+rVV10 single point on a slab in our DFT code, with a search for lower electronic states, 5 runs (64 to 112 atoms): 79 to 163 s each on 16 vCPUs (AMD EPYC, Intel Xeon).", "optB88-vdW single point on a slab in our DFT code, with a search for lower electronic states, 5 runs (64 to 112 atoms): 22 to 67 s each on 16 vCPUs (AMD EPYC).", "RPBE single point on a slab in our DFT code, with a search for lower electronic states, 5 runs (64 to 112 atoms): 19 to 47 s each on 16 vCPUs (AMD EPYC, Intel Xeon)."]}